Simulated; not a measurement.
{"formula": "Lu3ScO6", "space_group": "R-3", "property": "band gap under pressure", "method": {"name": "r²SCAN, from cells of slightly less and more volume with the shape and atoms relaxed, at 0 K", "program": "dft", "known_error": "In our tests of r²SCAN on nine mostly stiff crystals without moments, the gap's dE/d ln V was on average 1.0 eV from the measured one and its dE/dP 7 meV per GPa, though a soft crystal's error per GPa can be many times that."}, "notes": ["The remaining notes are on the crystal's structure and ground state.", "The gap in r²SCAN is typically 20 to 30% too narrow, by our tests."], "values": {"gap_slope_with_pressure_meV_per_GPa": 22.6, "gap_slope_with_log_volume_eV": -3.78, "least_direct_gap_slope_with_log_volume_eV": -3.78, "hydrostatic_bulk_modulus_GPa": 167}, "structure": {"cell": {"a": 9.266, "c": 10.786}, "sites": [["Lu", "18f", 0.0411, 0.2666, 0.2062], ["Sc", "3a", 0, 0, 0], ["Sc", "3b", 0, 0, 0.5], ["O", "18f", 0.0258, 0.2112, 0.4024], ["O", "18f", 0.0279, 0.1865, 0.8771]], "relaxed_in": "r²SCAN", "starting_structure": "a guess, made by putting other elements into another crystal's structure, and relaxing or resizing it with learned potentials"}, "ground_state": {"method": "r²SCAN", "program": "dft", "energy_above_hull_meV_per_atom": 0, "band_gap_eV": 4.77, "magnetic_order": "none"}, "notes_on_the_results": {"notes": ["With 2% less and more volume (steps of 0.02 in ln V), and the shape and atoms relaxed, the pressure changes by +3.49 and −3.21 GPa, which is a bulk modulus of 167 GPa. Each 1% of volume changes a by 0.31% and c by 0.38%.", "The r²SCAN gap changes by +74 meV when squeezed and by −77 meV when stretched, so dE/d ln V is −3.78 eV and dE/dP is 22.6 meV per GPa.", "The gap stays direct, so the least direct gap has nearly the same slope."]}, "run_times": {"this_property": ["r²SCAN relaxation in a fixed cell, 5 runs (20 atoms, 160 k-points): from 10 s (1 step) to 22 s (4 steps) on 16 vCPUs (AMD EPYC), summing to 76 s.", "r²SCAN single point with band energies, 3 runs (20 atoms, 54 k-points, bands at 39 k-points): 8 to 10 s each on 16 vCPUs (AMD EPYC), summing to 27 s.", "Together these used 27 vCPU-minutes."]}}